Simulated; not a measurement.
{"formula": "PrMnO3", "space_group": "Pnma", "property": "magnetic moments under pressure", "method": {"name": "r²SCAN+U (U = 1.7 eV on Mn), from cells of slightly less and more volume with the shape and atoms relaxed, at 0 K", "program": "our DFT code", "known_error": "In our tests of r²SCAN on three strongly magnetic metals, the net moment's fall with pressure was within 12% of the measured one in two of them, but three times too small in YFe₂, and in 29 crystals whose d ln m/d ln V was 1 or more, another meta-GGA found no magnetic order in half, and typically differed by a factor of two in the rest; none of those tests used our PAW files with 4f in the core."}, "notes": ["The remaining notes are on the crystal's structure and ground state.", "Pr is calculated as trivalent, with its 4f electrons held in the core, so their moment and levels are left out. Its PAW file is pslibrary's, regenerated with an added f projector that was set by agreement with VASP.", "r²SCAN+U can choose the wrong magnetic order, or give one to a crystal that really has none."], "caution": "Some of these results are doubtful; see the notes after them.", "values": {"log_moment_slope_with_log_volume": null, "hydrostatic_bulk_modulus_GPa": null}, "structure": {"cell": {"a": 5.818, "b": 7.658, "c": 5.483}, "sites": [["Pr", "4c", 0.0642, 0.25, 0.4872], ["Mn", "4a", 0, 0, 0], ["O", "4c", 0.4807, 0.25, 0.5845], ["O", "8d", 0.1887, 0.5432, 0.7189]], "relaxed_in": "r²SCAN+U (U = 1.7 eV on Mn)", "starting_structure": "a measured one from the Crystallography Open Database"}, "measured": ["The measured bulk modulus is 139 GPa, at room temperature, by x-ray diffraction under pressure, on a powder (Mota et al., arXiv:1402.6987, 2014).", "A bulk modulus that is fitted to volumes under pressure depends on how fast the fit lets it rise with pressure, and can be off by several per cent. At room temperature it also tends to lie below its value at 0 K."], "ground_state": {"method": "r²SCAN+U", "program": "our DFT code", "energy_above_hull_meV_per_atom": 0, "magnetic_order_without_4f_moments": "ferromagnetic", "kind_of_order_is_decided_in_this_method": false}, "notes_on_the_results": {"notes": ["Under pressure the cell's shape doesn't follow smoothly, so the numbers that follow may be far off, and don't count as results. With 2% less and more volume (steps of 0.02 in ln V), and the shape and atoms relaxed, in the same magnetic order, the pressure changes by +2.02 and −2.65 GPa, which is a bulk modulus of 117 GPa. Each 1% of volume changes a by 0.90%, b by −0.08% and c by 0.18%. The integral of the spin density's size, which is 0.84 μB per atom, changes by +0.38% when squeezed and by +0.23% when stretched. Those make no single slope, as where the spin state changes. The squeezed side alone gives a d ln m/d ln V of −0.19 and the stretched side 0.12, and neither counts as a result.", "The remaining notes are on the crystal's structure and ground state.", "The magnetic order is undecided, since the lowest states are too close to rank with confidence.", "The gap depends on the order: in r²SCAN+U and on the same k-points, another state, with opposed spins and no net moment, has a gap of 0.74 eV.", "The crystal comes out as a metal with its U, which suits insulators: a U favours moments, and an order of charges or orbitals that would open a gap can be missed."]}, "run_times": {"this_property": ["Our DFT code, r²SCAN+U relaxation in a fixed cell, 8 runs (20 atoms, 350 k-points, spin-polarised): from 31 s (2 steps) to 3.8 min (5 steps) on 16 vCPUs, summing to 14 min."]}}